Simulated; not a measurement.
{"material": "amorphous SiO₂/largely crystalline HfO₂ with an oxide layer of 75% Sm and 25% Ti", "family": "dipole layers between amorphous silica and largely crystalline hafnia", "design": {"dopant": "Ti", "codopant": "Sm", "share": 75}, "added_cations_1e14_per_cm2": {"Sm": 5.44, "Ti": 1.81}, "method": "Learned potentials made this structure. NEP89 quenched the two films, and PET-MAD relaxed them, and then, with every mass set to 25 u, melted the middle of the stack at 5000 K, held it at 3200 K for 4.5 ps, cooled it to 1400 K in 9 ps and then to 100 K, and relaxed it. r²SCAN in our DFT code at 500 eV (PAW, Γ point, dipole correction) then relaxed it for up to 12 steps, towards 0.12 eV/Å. Atoms tagged 0 stayed where the potentials put them, and those tagged 2 moved as one body. The undoped stacks' and crystalline oxides' values were calculated beforehand in our DFT code, with the same PAW files. A threshold shift is the vacuum step of a blank, which is the same stack with a layer of HfO₂, less this stack's. The learned potential is poor for open 4f shells, so it melted Y in place of Sm, and only the DFT relaxation tells the two apart. There Sm is trivalent, with its 4f electrons held in the core, so their levels are left out of the gap.", "check_against_measurements": "This method missed its check: for six elements, differences between mean shifts were 0.32 V off, where 0.25 was allowed and predicting no change gives 0.44. That supports a large change's direction, and not its size. The other quantities are unchecked. No measured shift was compared for Sm. Measured with Ti alone, in other stacks: about +0.25 V for 1 nm of its oxide (Maeng et al., Applied Physics Letters 96, 082905, 2010).", "limits": "There is no silicon channel, gate metal or fixed charge, and the layer was put at the interface by hand. The potentials have no explicit long-range electrostatics. PET-MAD's energies favour large dipoles more than r²SCAN's do, so it probably exaggerates differences between layers. The slab's free faces can set its gap. The melt's height is fixed by an assumed volume for each oxide, which the added thickness mostly repeats.", "note": "This is one small glass. Its step scatters from glass to glass by 0.6 to 1.2 V, depending on the layer, so only the mean of many is a prediction. A state's shares are as our DFT code divides it among the atoms, and another division would give other shares.", "caution": "Some of these results are doubtful; see the notes after them.", "zero_of_the_shifts": "The blank only adds HfO₂ to HfO₂, which should shift nothing, yet its vacuum step lies 0.26 ± 0.05 V from that of the stack with no layer, for an unknown cause. So the zero of these shifts is unsure by about that much, and those from the blank were mostly more negative than the measured ones.", "threshold_shift_of_all_cells_V": {"mean": -0.375, "standard_error": 0.073, "cells": 128, "mean_from_the_stack_with_no_layer": -0.11}, "r2SCAN": {"vacuum_step_hafnia_less_silica_eV": -0.005, "slab_gap_eV": 3.359, "highest_filled_state_shares": {"O": 0.95, "Si": 0.0, "Hf": 0.05, "Ti": 0.0, "Sm": 0.0}, "lowest_empty_state_shares": {"O": 0.21, "Si": 0.0, "Hf": 0.04, "Ti": 0.74, "Sm": 0.0}, "threshold_shift_V": -1.685, "largest_force_left_eV_per_angstrom": 0.093, "dopants": {"Sm": {"effective_coordination_number": 5.2, "oxygen_bond_angstrom": 2.323, "share_of_its_oxygens_on_Si": 0.26, "share_of_its_oxygens_on_Hf": 0.65}, "Ti": {"effective_coordination_number": 4.18, "oxygen_bond_angstrom": 1.878, "share_of_its_oxygens_on_Si": 0.1, "share_of_its_oxygens_on_Hf": 0.7}}, "Si_O_Si_bridges": 44, "oxygens_on_one_Si": 8, "O_O_bonds": 0}, "structure_from_the_learned_potentials": {"cell_angstrom": [10.5, 10.5, 29.0], "elements": "O O O O O O O O O Si O O Si Si O Si Si Si O O O O O O O Si O O O O O Si O O O O O O O O O O Si Si Si O Si O O O Si O O O Si Si O O Si Si Si O Si O Si Si O O Si O Si Si O Hf O O O O O O O Hf Hf O O O Hf Hf O Hf O O O Hf Hf O Hf O O O Hf O O O O O O Hf O O O O Hf O O Hf O Hf Hf O O O O Hf O Hf O O O O O Hf O Hf Hf O Hf Hf O Hf O Hf O O Ti O O O Sm Sm Sm O O O O O O O Sm Sm Ti O O O Sm", "tags": "100100010010101110101101110110001101111000110010000000101110111110110000222121121221112121122211111112121211212221111122122112111222221221222122111111111111111111111", "positions_angstrom": [[3.046, 1.713, 10.419], [7.977, 2.748, 6.741], [0.426, 9.484, 7.323], [0.078, 6.099, 11.725], [2.584, 2.646, 5.614], [4.185, 0.449, 6.075], [9.515, 9.741, 5.137], [1.691, 5.401, 9.812], [2.039, 4.202, 7.64], [7.746, 1.691, 7.937], [0.846, 0.638, 10.08], [6.371, 1.012, 7.48], [2.243, 0.724, 9.32], [0.568, 9.525, 5.697], [6.801, 1.786, 14.267], [5.236, 4.836, 9.508], [1.614, 5.6, 11.423], [9.56, 9.828, 8.111], [4.75, 8.181, 10.254], [1.297, 8.131, 5.2], [8.521, 6.092, 10.034], [5.26, 0.439, 10.136], [8.597, 4.931, 5.5], [1.756, 4.372, 12.511], [7.718, 2.289, 9.43], [4.68, 1.89, 10.621], [0.085, 3.268, 6.112], [8.094, 5.65, 12.552], [6.847, 6.651, 14.702], [8.351, 9.051, 7.356], [9.152, 0.88, 7.941], [5.559, 10.349, 6.733], [6.09, 4.247, 13.618], [9.363, 3.794, 11.027], [2.138, 6.81, 7.375], [3.047, 9.912, 12.804], [9.508, 9.414, 9.657], [7.217, 2.692, 11.838], [4.834, 2.14, 12.275], [9.245, 4.48, 8.084], [2.243, 1.184, 7.766], [7.773, 6.522, 7.451], [9.142, 5.396, 11.365], [4.392, 7.07, 11.388], [9.147, 3.828, 6.575], [1.614, 5.299, 5.317], [6.236, 2.715, 13.09], [8.038, 7.598, 5.114], [1.598, 0.23, 5.364], [6.657, 4.666, 8.71], [1.607, 3.85, 6.122], [4.051, 5.562, 8.633], [10.165, 6.702, 6.48], [6.602, 9.758, 5.593], [8.456, 2.441, 10.864], [1.216, 6.734, 6.04], [5.203, 5.721, 10.902], [4.856, 7.786, 12.754], [4.601, 9.553, 9.45], [2.69, 1.112, 6.197], [7.345, 5.294, 13.961], [2.798, 6.722, 11.661], [10.146, 10.307, 10.863], [3.01, 9.815, 9.366], [4.132, 8.982, 13.616], [8.066, 5.465, 8.631], [4.959, 3.265, 9.854], [0.062, 9.349, 12.036], [8.619, 6.443, 6.078], [5.19, 9.317, 7.965], [2.451, 5.576, 8.388], [8.099, 9.102, 5.744], [5.538, 3.973, 22.069], [4.069, 7.474, 23.456], [2.773, 2.227, 23.831], [4.426, 0.414, 19.038], [5.215, 9.223, 23.882], [6.894, 5.668, 20.263], [6.751, 9.096, 20.278], [8.068, 3.975, 21.879], [6.884, 2.112, 20.291], [6.655, 5.723, 22.359], [1.404, 2.226, 22.356], [1.832, 9.239, 20.161], [0.449, 3.368, 15.38], [0.901, 6.265, 15.256], [1.406, 9.225, 22.354], [2.574, 4.152, 19.633], [10.467, 2.223, 23.883], [1.961, 0.599, 19.234], [6.945, 3.826, 18.249], [2.774, 9.228, 23.829], [2.772, 5.729, 23.83], [4.069, 0.473, 23.459], [8.436, 4.116, 19.688], [1.765, 2.31, 20.171], [8.603, 0.615, 19.841], [5.502, 1.824, 16.645], [7.292, 0.501, 18.241], [0.856, 0.743, 13.839], [7.309, 7.746, 16.265], [2.819, 7.475, 21.871], [8.966, 8.905, 19.107], [5.214, 5.723, 23.881], [2.25, 1.44, 17.426], [8.023, 5.726, 23.835], [5.746, 9.101, 16.688], [6.338, 0.298, 15.573], [0.288, 3.976, 22.069], [8.383, 4.569, 14.927], [0.29, 7.476, 22.068], [10.467, 9.225, 23.882], [9.32, 7.475, 23.461], [2.099, 4.567, 17.737], [9.37, 2.371, 19.964], [5.747, 1.967, 18.68], [9.58, 1.18, 16.389], [9.659, 9.714, 17.136], [4.068, 3.972, 23.459], [8.069, 0.475, 21.877], [9.231, 7.628, 16.764], [8.025, 2.227, 23.836], [8.07, 7.474, 21.877], [1.045, 1.374, 15.746], [1.421, 5.737, 20.206], [6.656, 2.225, 22.361], [3.946, 5.694, 19.856], [9.27, 6.117, 19.538], [4.807, 5.504, 16.869], [2.818, 0.475, 21.873], [5.541, 0.475, 22.069], [9.321, 0.474, 23.46], [0.29, 0.475, 22.065], [1.404, 5.726, 22.355], [2.592, 7.409, 19.718], [5.215, 2.224, 23.886], [6.657, 9.224, 22.359], [5.57, 9.292, 18.693], [5.543, 7.474, 22.068], [9.319, 3.974, 23.463], [8.024, 9.227, 23.834], [5.531, 5.442, 18.684], [2.816, 3.975, 21.875], [10.466, 5.725, 23.884], [8.094, 7.462, 19.815], [5.278, 9.95, 14.188], [1.726, 7.37, 17.913], [8.02, 9.629, 15.752], [0.094, 5.983, 17.614], [2.514, 1.604, 12.849], [8.631, 3.12, 16.394], [4.227, 7.917, 18.697], [10.5, 0.286, 18.769], [9.556, 4.126, 17.967], [9.198, 1.075, 11.284], [3.172, 8.27, 14.725], [4.363, 3.425, 18.773], [6.843, 7.198, 18.223], [3.073, 6.717, 16.279], [1.123, 9.082, 13.869], [1.337, 4.712, 14.466], [2.865, 2.078, 14.861], [3.009, 4.83, 15.005], [0.783, 9.722, 16.026], [3.649, 3.327, 16.502]]}, "structure_after_r2SCAN": {"cell_angstrom": [10.5, 10.5, 29.0], "elements": "O O O O O O O O O Si O O Si Si O Si Si Si O O O O O O O Si O O O O O Si O O O O O O O O O O Si Si Si O Si O O O Si O O O Si Si O O Si Si Si O Si O Si Si O O Si O Si Si O Hf O O O O O O O Hf Hf O O O Hf Hf O Hf O O O Hf Hf O Hf O O O Hf O O O O O O Hf O O O O Hf O O Hf O Hf Hf O O O O Hf O Hf O O O O O Hf O Hf Hf O Hf Hf O Hf O Hf O O Ti O O O Sm Sm Sm O O O O O O O Sm Sm Ti O O O Sm", "tags": "100100010010101110101101110110001101111000110010000000101110111110110000222121121221112121122211111112121211212221111122122112111222221221222122111111111111111111111", "positions_angstrom": [[3.052, 1.717, 10.338], [7.977, 2.748, 6.741], [0.426, 9.484, 7.323], [0.093, 6.041, 11.735], [2.584, 2.646, 5.614], [4.185, 0.449, 6.075], [9.515, 9.741, 5.137], [1.62, 5.419, 9.753], [2.039, 4.202, 7.64], [7.746, 1.691, 7.937], [0.863, 0.587, 10.108], [6.371, 1.012, 7.48], [2.242, 0.692, 9.31], [0.568, 9.525, 5.697], [6.758, 1.755, 14.269], [5.238, 4.83, 9.511], [1.623, 5.574, 11.358], [9.56, 9.828, 8.111], [4.763, 8.154, 10.219], [1.297, 8.131, 5.2], [8.515, 6.05, 10.061], [5.25, 0.426, 10.134], [8.597, 4.931, 5.5], [1.826, 4.304, 12.363], [7.703, 2.286, 9.428], [4.67, 1.887, 10.606], [0.085, 3.268, 6.112], [8.172, 5.527, 12.622], [6.73, 6.692, 14.548], [8.351, 9.051, 7.356], [9.152, 0.88, 7.941], [5.559, 10.349, 6.733], [6.119, 4.203, 13.642], [9.398, 3.748, 11.0], [2.138, 6.81, 7.375], [2.895, 9.833, 12.643], [9.498, 9.384, 9.635], [7.253, 2.675, 11.858], [4.837, 2.147, 12.242], [9.245, 4.48, 8.084], [2.243, 1.184, 7.766], [7.773, 6.522, 7.451], [9.159, 5.337, 11.378], [4.389, 7.059, 11.362], [9.147, 3.828, 6.575], [1.614, 5.299, 5.317], [6.225, 2.68, 13.074], [8.038, 7.598, 5.114], [1.598, 0.23, 5.364], [6.657, 4.666, 8.71], [1.607, 3.85, 6.122], [4.051, 5.562, 8.633], [10.165, 6.702, 6.48], [6.602, 9.758, 5.593], [8.46, 2.414, 10.856], [1.216, 6.734, 6.04], [5.219, 5.71, 10.903], [4.789, 7.798, 12.728], [4.598, 9.542, 9.451], [2.69, 1.112, 6.197], [7.328, 5.293, 14.004], [2.798, 6.689, 11.585], [10.126, 10.258, 10.854], [3.008, 9.785, 9.337], [4.0, 9.013, 13.508], [8.066, 5.465, 8.631], [4.963, 3.257, 9.833], [-0.032, 9.261, 12.002], [8.619, 6.443, 6.078], [5.19, 9.317, 7.965], [2.451, 5.576, 8.388], [8.099, 9.102, 5.744], [5.336, 3.887, 22.0], [3.867, 7.387, 23.387], [2.571, 2.14, 23.762], [4.211, 0.278, 18.915], [5.013, 9.137, 23.813], [6.743, 5.628, 20.189], [6.497, 8.997, 20.194], [7.866, 3.888, 21.81], [6.648, 1.911, 20.237], [6.453, 5.637, 22.291], [1.202, 2.14, 22.287], [1.606, 9.16, 20.08], [0.597, 3.502, 15.255], [0.855, 6.404, 14.945], [1.203, 9.139, 22.285], [2.369, 4.079, 19.579], [10.264, 2.137, 23.814], [1.739, 0.529, 19.155], [6.733, 3.717, 18.322], [2.572, 9.142, 23.76], [2.57, 5.643, 23.761], [3.866, 0.387, 23.39], [8.314, 4.087, 19.627], [1.569, 2.229, 20.098], [8.377, 0.567, 19.795], [5.479, 1.87, 16.594], [7.118, 0.45, 18.123], [0.645, 0.683, 13.829], [7.124, 7.707, 16.182], [2.616, 7.389, 21.803], [8.749, 8.877, 19.039], [5.011, 5.636, 23.813], [2.044, 1.402, 17.364], [7.821, 5.64, 23.766], [5.503, 9.024, 16.563], [6.13, 0.232, 15.522], [0.086, 3.89, 22.001], [8.292, 4.728, 15.159], [0.087, 7.389, 22.0], [10.265, 9.139, 23.813], [9.117, 7.388, 23.393], [1.942, 4.512, 17.673], [9.156, 2.312, 19.97], [5.503, 1.829, 18.666], [9.391, 1.227, 16.311], [9.437, 9.73, 17.087], [3.865, 3.886, 23.391], [7.867, 0.389, 21.808], [9.037, 7.645, 16.622], [7.823, 2.14, 23.768], [7.868, 7.388, 21.808], [0.842, 1.395, 15.687], [1.208, 5.624, 20.173], [6.454, 2.139, 22.293], [3.722, 5.662, 19.758], [9.084, 6.067, 19.328], [4.799, 5.449, 16.832], [2.616, 0.389, 21.804], [5.338, 0.389, 22.0], [9.119, 0.387, 23.391], [0.088, 0.389, 21.996], [1.202, 5.64, 22.287], [2.281, 7.316, 19.622], [5.013, 2.138, 23.817], [6.454, 9.138, 22.29], [5.337, 9.123, 18.598], [5.34, 7.388, 21.999], [9.116, 3.888, 23.394], [7.822, 9.141, 23.765], [5.354, 5.31, 18.692], [2.614, 3.889, 21.806], [10.264, 5.639, 23.815], [7.928, 7.397, 19.736], [5.118, 10.039, 14.036], [1.398, 7.223, 17.841], [7.8, 9.608, 15.664], [-0.16, 5.737, 17.14], [2.305, 1.557, 12.743], [7.965, 2.948, 16.414], [3.884, 7.866, 18.494], [10.281, 0.26, 18.714], [9.287, 3.92, 17.863], [9.192, 1.042, 11.246], [3.097, 8.345, 14.678], [4.186, 3.352, 18.773], [6.627, 7.19, 18.153], [3.062, 6.835, 16.341], [0.932, 8.885, 13.933], [1.39, 4.799, 14.272], [2.765, 1.938, 14.785], [3.018, 4.94, 14.898], [0.601, 9.74, 16.06], [3.472, 3.303, 16.416]]}, "notes_on_the_results": {"known_limit": "Where our DFT code holds a lanthanide's 4f shell in the core, it uses pslibrary's PAW files with an added f projector. That projector was set by agreement with VASP, so a repeat in VASP isn't wholly independent. "}, "run_times": ["melt and quench of 2 cells with the learned potential PET-MAD, 64 runs (165 atoms): 2,816 to 5,030 s each on 4 vCPUs (AMD EPYC, Intel Xeon).", "r²SCAN relaxation in our DFT code, 128 runs (165 atoms): 167 to 1,316 s each on 16 vCPUs (AMD EPYC, Intel Xeon).", "HSE06 single point in our DFT code, 4 runs (165 atoms): 504 to 948 s each on 16 vCPUs (AMD EPYC, Intel Xeon)."]}